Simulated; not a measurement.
{"formula": "InGa7O12", "space_group": "P-1", "property": "point defect", "of": {"defect": "interstitial Ga"}, "method": {"name": "HSE06 supercell at one k-point, with the atoms held where r²SCAN left them after a search in PBEsol, and corrected for its size", "program": "VASP 6.6.1, with our DFT code for the band gap and the permittivities, and pydefect 0.10.1 for the correction", "known_error": "This sort of defect wasn't checked systematically, but donors' levels deeper than 0.1 eV were 0.3 eV from measured ones on average, and anion vacancies' 0.5 eV."}, "notes": ["Charges from +3 to +1 were calculated, in a supercell of 120 atoms whose images lie 9.9 Å apart. There, at one mean-value k-point, away from Γ, VASP relaxed nine defect structures with PBEsol, and then, with r²SCAN, the best at each charge that the defect held. A relaxation stops, often at its first step in the second functional, once it is predicted to gain under 4 meV more in the first or 8 meV in the second, and that gain is counted. One that runs out of steps may have up to 50 meV left. The size correction (after Kumagai and Oba) uses a static permittivity of 9.9 to 12.3 by axis.", "Only its likeliest places were calculated, so a lower one may have been missed. Only the nearest neighbours are listed, so longer bonds may be left out.", "The remaining notes are on the crystal's structure and ground state.", "The gap in r²SCAN is typically 20 to 30% too narrow, by our tests."], "caution": "Some of these results are doubtful; see the notes after them.", "values": {"host_band_gap_eV": 3.94, "stable_charges": null, "transition_levels": [{"charges": "+3/+1", "above_valence_band_eV": 3.69, "below_conduction_band_eV": 0.24}, {"charges": "+1/0", "above_valence_band_eV": null, "below_conduction_band_eV": null}]}, "structure": {"cell": {"a": 7.648, "b": 7.747, "c": 8.508, "alpha": 72.23, "beta": 75.52, "gamma": 67.08}, "sites": [["In", "2i", 0.0227, 0.2895, 0.2882], ["Ga", "2i", 0.0923, 0.0959, 0.7071], ["Ga", "2i", 0.1645, 0.6662, 0.0469], ["Ga", "2i", 0.2274, 0.4593, 0.4589], ["Ga", "2i", 0.2801, 0.0402, 0.0355], ["Ga", "2i", 0.3498, 0.8414, 0.4509], ["Ga", "2i", 0.4175, 0.4071, 0.7948], ["Ga", "2i", 0.4774, 0.2107, 0.2099], ["O", "2i", 0.0352, 0.3173, 0.536], ["O", "2i", 0.0561, 0.2724, 0.0384], ["O", "2i", 0.1259, 0.8711, 0.1334], ["O", "2i", 0.1369, 0.8988, 0.6093], ["O", "2i", 0.2163, 0.4606, 0.6877], ["O", "2i", 0.2259, 0.4456, 0.2201], ["O", "2i", 0.3023, 0.0197, 0.8104], ["O", "2i", 0.3021, 0.0537, 0.2687], ["O", "2i", 0.3708, 0.6182, 0.8786], ["O", "2i", 0.3724, 0.6361, 0.3702], ["O", "2i", 0.4452, 0.2248, 0.4411], ["O", "2i", 0.4649, 0.1912, 0.973]], "relaxed_in": "r²SCAN", "starting_structure": "an ordered model of a disordered alloy, made by putting other elements into a structure from the Materials Project or the Crystallography Open Database and relaxing it with the learned potential PET-OMat"}, "ground_state": {"method": "r²SCAN", "program": "our DFT code", "energy_above_hull_meV_per_atom": 7, "magnetic_order": "none"}, "notes_on_the_results": {"notes": ["VASP then ran HSE06 on three of the defect's structures and on the perfect cell, with the atoms held. Those are the states that were stable in r²SCAN or might become so, and the hybrid hasn't tested any other charge. The valence-band top is the perfect cell's highest level, moved by r²SCAN's step from its k-point to the true top, and the gap of 3.9 eV is HSE06's by our DFT code.", "The study in r²SCAN has these doubts. No charge more negative than +1 was calculated. The defect may rearrange again to take more carriers, so which of those are stable isn't known. The hybrid ran only on its structures, so a level beside a charge of 0 isn't settled here either.", "As the Fermi level rises through the gap, the defect's charge seems to go from +3 to +1, then 0. (+3/+1) lies 3.69 eV above the valence-band top and 0.24 eV below the conduction-band bottom. It takes more than one electron at once, but there the charge +2 lies 0.06 eV higher, so near that a negative U isn't shown. (+1/0) is shallow: no supercell had that charge, and a hydrogen-like model with a calculated band mass of 0.26 free-electron masses binds it by roughly 0.03 eV. No negative state was found to be stable in the gap.", "Counting from the valence-band top, the study from r²SCAN's energies, in the same gap, has (+3/+1) at 3.54 eV; (+1/0) shallow, about 0.03 eV from the conduction-band bottom by a hydrogen-like model. Not all of that study's levels are settled.", "At a charge of +3, it has 4 O at 1.80 to 1.89 Å, and one Ga atom has moved 1.4 Å away from it. At a charge of +1, it has 3 O at 1.88 to 2.04 Å.", "No run was made at a charge of 0, so a deeper state there isn't ruled out. No run was made at a negative charge, since the search stops where PBEsol shows no level of the defect's own for more electrons, so such a state isn't ruled out.", "HSE06 often makes so wide a gap too narrow, by a few tenths of an eV or, in the widest, by over 2 eV, so levels may lie further from one edge or both than is given, and one just inside the true gap may be missed."]}, "run_times": {"this_property": ["Our DFT code, r²SCAN single point (40 atoms, 3×3×3 k-mesh): 18 s on 4 vCPUs (Intel Xeon 6975P-C).", "Our DFT code, HSE06 single point (40 atoms, 3×3×3 k-mesh): 2.3 min on 32 vCPUs (AMD EPYC).", "Our DFT code, r²SCAN single point with band energies (40 atoms, 48 k-points, bands at 4 k-points): 41 s on 4 vCPUs (Intel Xeon 6975P-C).", "Our DFT code, r²SCAN DFPT Γ-point phonons, permittivity and Born charges with their ground state (40 atoms, 48 k-points, further k-points of its own for the field's response): 7.9 min on 16 vCPUs (AMD EPYC).", "pydefect, finite-size charge corrections, 15 runs: 2 to 4 s each on 4 vCPUs, summing to 36 s.", "Its runs, timed or not, include those on the perfect crystal, and the semilocal search for the defect's structures."]}}